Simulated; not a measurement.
{"formula": "Cs2SnGeI6", "space_group": "Fm-3m", "property": "spin–orbit splittings at the band edges", "method": {"name": "r²SCAN with spin–orbit coupling", "program": "dft", "known_error": "In our tests on 11 semiconductors with no atom heavier than tellurium, r²SCAN's split-off energies were typically 5% under the measured ones (in Carrier and Wei, arXiv:cond-mat/0403409), while its gaps are usually too narrow, and its spin splittings have had only one test against measurement (Sakano et al., arXiv:1205.3005)."}, "notes": ["The bands, and so the gap, were made self-consistent with spin–orbit coupling, with no atom moved.", "The crystal has an inversion, which with time reversal keeps every level twofold, so no band's spins are split.", "The remaining notes are on the crystal's structure and ground state.", "The ground state's two gaps alone don't show whether spin–orbit coupling has inverted the bands.", "With spin–orbit coupling a gap in r²SCAN+rVV10 is usually too narrow, unless the bands are inverted, so it needn't be nearer the real one than the gap without."], "caution": "Some of these results are doubtful; see the notes after them.", "structure": {"cell": {"a": 12.025}, "sites": [["Cs", "8c", 0.25, 0.25, 0.25], ["Sn", "4a", 0, 0, 0], ["Ge", "4b", 0.5, 0.5, 0.5], ["I", "24e", 0.2555, 0, 0]], "relaxed_in": "r²SCAN+rVV10", "starting_structure": "a calculated one from the Alexandria database"}, "values": {"r²SCAN_gap_without_the_coupling_eV": 0.37, "r²SCAN_gap_with_the_coupling_eV": 0.07, "valence_top_at": "Γ", "conduction_bottom_at": "Γ", "valence_spin_splitting_meV": 0, "valence_spin_splitting_coefficient_α_eV_Å": 0, "conduction_split_off_energy_eV": 0.34, "conduction_spin_splitting_meV": 0, "conduction_spin_splitting_coefficient_α_eV_Å": 0}, "measured": ["Measured on Cs2SnGeI6 (alloy, R3m): band gap 1.5 eV (film, optical absorption)."], "ground_state": {"method": "r²SCAN+rVV10", "program": "dft", "energy_above_hull_meV_per_atom": 16, "magnetic_order": "none"}, "notes_on_the_results": {"notes": ["In so narrow a gap the coupling may have inverted the bands, which this calculation doesn't check.", "Without the coupling, the conduction edge at Γ is a threefold level. With it, the edge there is twofold, counting spins, and a fourfold level lies 336 meV higher, which is the split-off energy.", "Without the coupling, the valence edge isn't a threefold level that lies clear of the other bands, so it gets no split-off energy.", "The remaining notes are on the crystal's structure and ground state.", "In r²SCAN+rVV10, a gap as narrow as this crystal's is often half the real one, or less."]}, "run_times": {"this_property": ["r²SCAN single point, 2 runs (10 atoms): 10 s (3×3×3 k-mesh) and 14 s (5×5×5 k-mesh) on 4 vCPUs (Intel Xeon).", "r²SCAN single point with band energies, 3 runs (10 atoms, 4×4×4 k-mesh): from 13 s (bands at 2 k-points) to 29 s (bands at 32 k-points) on 4 vCPUs (Intel Xeon), summing to 56 s.", "r²SCAN+SOC single point with band energies (10 atoms, 4×4×4 k-mesh, with a search for the band edges over many further k-points): 18 s on 16 vCPUs (AMD EPYC).", "Together these used 10 vCPU-minutes."]}}